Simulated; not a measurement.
{"formula": "V2BrCl3", "space_group": "C2/m", "property": "refractive index and optical absorption", "method": {"name": "r²SCAN+U+rVV10 by independent particles, moved to HSE06's gap, without excitons, local fields, phonons or spin–orbit coupling", "program": "dft", "known_error": "We have no test on magnets, and in our tests on 54 other crystals with direct gaps over 1.2 eV, it missed the refractive index measured below the gap by 3% on average."}, "notes": ["In a magnet one shift for all transitions is crude, and those within an ion's own shell, which colour many such crystals, are missing. Local fields would lower the index and the absorption most for light polarised perpendicular to its layers. In our tests on four layered semiconductors, that index less the one within the layers was 0.2 to 0.6 too high, so a large birefringence may be half the real one, and a small one many times too small or of the wrong sign.", "The onsets share the error of HSE06's gap. In our tests on 44 magnetic insulators of 3d metals, HSE06 missed the measured gap, mostly an edge of absorption, by 0.7 eV on average, and was usually too wide.", "Coordinates of k are in the reciprocal axes of the conventional cell.", "The remaining notes are on the crystal's structure and ground state.", "A non-collinear magnetic order, of which none was calculated, may be lower.", "In our tests on five chlorides and bromides, the gap in r²SCAN with a U was up to 1.5 eV too narrow.", "r²SCAN+U+rVV10 can choose the wrong magnetic order, or give one to a crystal that really has none."], "structure": {"cell": {"a": 15.689, "b": 3.677, "c": 12.417, "beta": 130.02}, "sites": [["V", "4i", 0.2488, 0, 0.1235], ["V", "4i", 0.2498, 0, 0.6223], ["Br", "4i", 0.12, 0, 0.1896], ["Cl", "4i", 0.1376, 0, 0.7013], ["Cl", "4i", 0.3657, 0, 0.5488], ["Cl", "4i", 0.3644, 0, 0.0518]], "relaxed_in": "r²SCAN+U+rVV10 (U = 1 eV on V)", "starting_structure": "a calculated one from the Alexandria database"}, "values": {"refractive_index_at_long_wavelengths": 1.89, "electronic_permittivity": 3.56, "refractive_index_at_589_nm": 1.92, "refractive_index_at_589_nm_by_polarisation": {"perpendicular to the bc plane": 1.87, "along b": 1.95, "along c": 1.95}, "birefringence_at_long_wavelengths": 0.069, "birefringence_at_589_nm": 0.078, "abbe_number": 35, "onset_of_direct_absorption_at_1_per_μm_eV": 4.32, "onset_above_band_gap_eV": 0.17, "onset_of_direct_absorption_at_10_per_μm_eV": 5.46, "direct_absorption_at_589_nm_per_μm": 0, "efficiency_of_an_ideal_solar_cell_0.5_μm_thick_by_direct_absorption_percent": 0.0}, "ground_state": {"method": "r²SCAN+U+rVV10", "program": "dft", "energy_above_hull_meV_per_atom": 7, "magnetic_order": "antiferromagnetic"}, "notes_on_the_results": {"notes": ["Every transition is moved up by 1.06 eV, which makes the least direct gap 4.22 eV, as in HSE06. The band gap in HSE06 is 4.16 eV, and without phonons nothing is absorbed between the two.", "The transition across r²SCAN+U+rVV10's least direct gap, at a point near k = (0.68, 0, −0.06), is weak: its Kane energy 2|p|²/m is 0.03 eV, as a mean over polarisations. The first transition at that point whose mean Kane energy is 1 eV or more lies 2.48 eV higher.", "Some polarisation reaches 1 per μm at 4.26 eV, and at 4.35 eV all of them do, a spread of 0.09 eV. The first polarisation lies at 26° from a and the last at 10° from c, 67° apart.", "Up to 11 eV, the mean ε₂, smoothed by 0.1 eV, has peaks of 0.53 at 4.7 eV, 1.8 at 5.7 eV and 6.1 at 8.3 eV."]}, "run_times": {"this_property": ["HSE06 single point with band energies (12 atoms, 24 k-points, bands at 7 k-points, spin-polarised): 81 s on 16 vCPUs (Intel Xeon).", "r²SCAN+U+rVV10 single point with independent-particle optics (12 atoms, 135 k-points, 126 bands, k·p interpolation between the k-points, spin-polarised): 87 s on 16 vCPUs (Intel Xeon).", "r²SCAN+U+rVV10 single point with independent-particle optics (12 atoms, 135 k-points, 1 k-point for the optics, 44 empty bands, spin-polarised): 66 s on 16 vCPUs (Intel Xeon).", "Together these used 62 vCPU-minutes."]}}